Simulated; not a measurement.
{"step": "SiH2I2* → SiH2I* + I*", "covered_by": "CO*, 6 in the cell, or 6.2 a nm²", "face": "CsCl-type RuSi(110)", "about": "Part of a network of reactions for the thermal atomic layer deposition of RuSi on itself. The slab was cut from the crystal at rev-vdW-DF2's lattice (a = 2.931 Å), and is 6.3 Å thick, with its lowest 50% of atoms held and Ru and Si outermost. In rev-vdW-DF2 it had the lowest surface energy of 8 endings of 5 low-index faces that aren't polar, each in its smallest cell, at chemical potentials midway between those of the film's equilibria with its two neighbouring solids. In rev-vdW-DF2's tests of this slab with Cl, CO and an adatom, a finer k-mesh than the energies' moved an energy of adsorption by up to 0.03 eV (1.5%), a wider cell (where the site was the same) by 0.02 eV (1.1%), and more held layers by 0.04 eV (2.2%), where the percentages are of those energies' mean size. The film is taken to be this form of the crystal, though it may grow in another, or be amorphous.", "method": "Plane-wave PAW DFT in our DFT code. rev-vdW-DF2 made the structures and vibrations, from starts that learned potentials proposed, and r²SCAN+rVV10, optB88-vdW and RPBE are single points on those structures. optB88-vdW is close kin to rev-vdW-DF2, so their agreement shows little. RPBE has no dispersion, so it binds large fragments too weakly, to the slab and to each other. A star marks what is adsorbed. Energies are electronic, with no zero-point energy unless they say so. PET-MAD ran with D3 dispersion. The slab is Ru32Si32, with its lowest 32 atoms held, in a cell of 0.97 nm² by 22.5 Å, with a dipole correction. Its k-mesh is 2×2 shifted for structures and 3×3 for energies, which are extrapolated from a Gaussian smearing of 0.2 eV. Each energy had a search for lower electronic states. rev-vdW-DF2's also tested for a magnet, and the other methods have spin only where it found one. In a bond or a structure the slab's atoms are marked (s) and the layer's (l), and z is from the slab's highest atom under the layer alone. Atoms count as bonded within 1.22 times the sum of their covalent radii plus 0.1 Å, and hollows of different stacking aren't told apart. Wavenumbers are with the slab held still, so by the reduced mass the stretch of a bond to one of its atoms is too low, by up to about half where that atom is much the lighter. The layer is held still too, so the stretch of a heavy atom's bond to one of its light atoms can be several times too low. The layer's copies are spectators, and whatever the equation names is added to them. Every structure has that same count, which stay whole on the slab but are arranged anew, and its energy is taken against the layer alone, as its own search arranged it, which needn't be the lowest way. What is added can squeeze the spectators into the rest of a small cell, which can cost more than on a wide face at this coverage. Only a metal atom that is added, bare or in a complex, may bond to spectators, and not if one of its ligands is their like. Any other bond to one counts as another species, and so as another step. Whether such a layer would form, or last at a process's temperature, isn't tested here. Each reactant and product is at its lowest found, in a cell of its own with the whole layer. But SiH2I2* was sought by landing the free molecule, so a lower form may lie behind a barrier. A path may pass through such a form, and the values still count from the given one.", "the_layer_alone_in_rev-vdW-DF2": {"copies_by_their_bonds": {"C to 1 Ru": 6}}, "search": "The learned potential PET-MAD began 18 scans and 40 guesses with the bonds half made, tried tops in 48 further arrangements of the spectators, and refined the lowest. DFT tried 1 of its lowest paths, and a lower one may exist. Moves between sites, of the spectators too, are taken to be faster than the step.", "known_errors": ["Against 15 barriers of small molecules on Ru, Rh, Ir and NiAl, derived from measurements (three are those of functionals that match molecular beams, one of them RPBE), the mean absolute error was 0.41 eV (46% of the mean size) in rev-vdW-DF2, 0.50 (55%) in r²SCAN+rVV10, 0.35 (39%) in optB88-vdW and 0.16 (18%) in RPBE. On average rev-vdW-DF2 put the 7 from the gas 0.56 eV (77%) too low, the 5 splittings on the surface 0.29 eV (31%) too low and the 3 recombinations 0.28 eV (22%) too high. In rev-vdW-DF2, 29 differences between them of over 0.2 eV (0.87 on average) were 58% off, and 86% had the right sign. So rev-vdW-DF2 missed our pass mark (0.2 eV and 25%, with differences under 50% off and 85% right in sign). RPBE met it. Trends between faces are barely tested. No measured case had a halogen, a precursor or a large ligand, or was on Mo or a silicide.", "That check is of clean faces. Among spectators only two values were checked, water's binding among O on Ru and CO's barrier to burning among O on Rh (with 0.44 of a layer, against the measured 0.5), and the mean absolute error was 0.18 eV (20% of the mean size) in rev-vdW-DF2, 0.33 (37%) in r²SCAN+rVV10, 0.18 (21%) in optB88-vdW and 0.27 (30%) in RPBE. These are too few for a pass.", "A lower arrangement may exist. A fragment that is no step's reactant has seldom had such a start.", "Of 161 random states and tops on covered faces, a search twice as long from another seed found one lower by over 0.1 eV for 29 (18%), by 1.12 eV at most, and only a higher one for 25. It found one for 1 of the 2 that had none.", "In 14 random cases with no spin in the narrower cells, VASP's r²SCAN+rVV10 gave the saddles' heights over their two ends within 0.008 eV of this program's on average (1.0% of their mean size), and 0.04 eV at worst."], "outcome": "The top is a saddle that was converged on DFT's forces, with a negative curvature along its mode. DFT relaxations from its two sides gave the structures before and after it. Those could stop at 0.05 eV/Å, so either may be a shelf and no true minimum.", "top_above_the_reactants_eV": {"covered": {"rev-vdW-DF2": 1.24, "r²SCAN+rVV10": 1.22, "optB88-vdW": 1.22, "RPBE": 1.31, "range": "0.09 eV, 7% of their mean size (0.02 eV without RPBE)"}}, "top_above_the_free_molecule_eV": {"covered": {"rev-vdW-DF2": 0.17, "r²SCAN+rVV10": -0.05, "optB88-vdW": 0.27, "RPBE": 2.0, "range": "2.05 eV, 329% of their mean size (0.32 eV without RPBE)", "signs": "differ"}}, "top_above_the_products_eV": {"covered": {"rev-vdW-DF2": 2.23, "r²SCAN+rVV10": 2.38, "optB88-vdW": 2.21, "RPBE": 2.21, "range": "0.17 eV, 8% of their mean size (0.17 eV without RPBE)"}}, "reaction_energy_eV": {"covered": {"rev-vdW-DF2": -0.98, "r²SCAN+rVV10": -1.16, "optB88-vdW": -0.99, "RPBE": -0.9, "range": "0.26 eV, 26% of their mean size (0.18 eV without RPBE)", "signs": "agree"}, "clean": {"rev-vdW-DF2": -0.68, "r²SCAN+rVV10": -0.62, "optB88-vdW": -0.76, "RPBE": -0.48}}, "entrance": "PET-MAD pressed the molecule through the layer onto the slab and lifted it off in several ways, and DFT relaxed only the highest point of the lowest one or two, with the height of its centre held and springs that keep its bonds from stretching far, which can raise it. A point whose layer then moved by over 0.8 Å is passed over, so the easiest way in may be lower. It lay 6.6 Å from the slab, and at -0.09 eV against the free molecule in rev-vdW-DF2. So no clear barrier over the gas was seen, but the potential may hide one further in.", "rates": {"about": "By transition-state theory, at kT/h over the highest in free energy of the top and the two sides, with no tunnelling, diffusion or count of equivalent paths. Where two fragments meet, a constant is per site, and is to be multiplied by both coverages. The adsorbate's atoms vibrate harmonically on a rigid slab, with imaginary modes and those under 50 cm⁻¹ raised to that, which understates the entropy of what is loosely bound. They leave out the layer's own vibrations and the entropy of its arrangements.", "°C": [200, 300, 400], "forward": {"rev-vdW-DF2_zero_point_change_to_the_top_eV": -0.03, "rev-vdW-DF2_prefactor_over_the_top_at_300_°C_per_s": "1.6e+12", "log10_rate_constant_per_s": {"rev-vdW-DF2": [-0.7, 1.6, 3.2], "r²SCAN+rVV10": [-0.4, 1.8, 3.4], "optB88-vdW": [-0.5, 1.7, 3.3], "RPBE": [-1.4, 1.0, 2.7], "range": [1.0, 0.8, 0.7], "range_without_RPBE": [0.3, 0.2, 0.2]}}, "backward": {"rev-vdW-DF2_zero_point_change_to_the_top_eV": -0.06, "rev-vdW-DF2_prefactor_over_the_top_at_300_°C_per_s": "1.0e+12", "log10_rate_constant_per_s": {"rev-vdW-DF2": [-11.1, -7.0, -4.2], "r²SCAN+rVV10": [-12.7, -8.4, -5.3], "optB88-vdW": [-10.9, -6.9, -4.1], "RPBE": [-10.9, -6.9, -4.1], "range": [1.8, 1.5, 1.2], "range_without_RPBE": [1.8, 1.5, 1.2]}}, "from_the_gas": {"about": "Of an ideal gas that is trapped at every collision, and then either leaves or takes this step, on 15 sites a nm². It assumes a free way to where the path begins, which may be a ready hole in the layer, so the real chance may be orders of magnitude lower.", "collisions_per_site_and_s_at_10_Pa": [4800.0, 4400.0, 4000.0], "log10_chance_per_collision_if_the_way_in_is_free": {"rev-vdW-DF2": [-6.9, -6.6, -6.3], "r²SCAN+rVV10": [-4.7, -4.7, -4.7], "optB88-vdW": [-8.0, -7.5, -7.1], "RPBE": [-26.5, -22.7, -20.0], "range": [21.8, 18.0, 15.3], "range_without_RPBE": [3.3, 2.8, 2.4]}}}, "in_rev-vdW-DF2": {"apart": {"SiH2I2*": "Si to 2 Ru; H to 1 Ru (×2)", "I*": "I to 2 Ru and 1 Si", "SiH2I*": "Si to 2 Ru and 1 Si; H to 1 Ru"}, "along_the_path": {"before": {"eV_against_the_top_on_the_structures_mesh": -1.05, "parting_Si2–I5_Å": 2.48, "bonded": "Si to 2 Ru; H to 1 Ru (×2)"}, "top": {"eV_against_the_top_on_the_structures_mesh": 0.0, "parting_Si2–I5_Å": 3.55, "bonded": "Si to 2 Ru and 1 Si; H to 1 Ru (×2)"}, "after": {"eV_against_the_top_on_the_structures_mesh": -0.68, "parting_Si2–I5_Å": 4.15, "bonded": "Si to 2 Ru and 1 Si; H to 1 Ru (×2); I to 1 Si"}}, "at_the_top": {"bonds_to_the_slab_Å": {"Si2–Si(s)": [2.28], "Si2–Ru(s)": [2.45, 2.48], "H3–Ru(s)": [1.81], "H4–Ru(s)": [1.77]}, "own_bonds_Å": {"I1–Si2": 2.42, "Si2–H3": 1.74, "Si2–H4": 1.68}, "bader_charge_e": -0.17, "bader_charges_e": {"I1": -0.37, "Si2": 1.33, "H3": -0.31, "H4": -0.45, "I5": -0.38}, "work_function_eV": {"the_layer_alone": 5.67, "with_it": 5.82}, "wavenumbers_cm-1": "23 30 47 63 81 96 214 269 430 484 536 901 1045 1114 1497", "to_the_nearest_spectators_Å": ["H4–C(l) 2.94", "I5–C(l) 3.28", "I1–O(l) 3.42"]}}, "notes": ["The clean face's top is no saddle.", "In RPBE the reactant lies above the free molecule at this structure, so barriers and rates from that state mean little there."], "doubts": ["Some of these results are doubtful; see the notes after them."], "notes_on_the_results": {"doubts": ["On PET-MAD 7 of 56 starts of SiH2I2* broke up, so it may split where it reaches the slab, as most of those starts put it in a ready hole in the layer. Its state is only the lowest that stayed whole.", "On PET-MAD 80 of 112 starts of SiH2I2* on the clean face broke up, so it may split as it lands. Its state is only the lowest that stayed whole.", "On a rigid slab the saddle has no imaginary mode, so its lowest one is left out of the rates."]}, "run_times": ["a search for a fragment's layers with the learned potential PET-MAD (92 atoms): 1,372 s on 16 vCPUs (AMD EPYC).", "anneals by molecular dynamics, and relaxations with a learned potential, and not DFT (76 atoms): 104 s on one shared H100.", "relaxations with a learned potential, and not DFT (76 atoms): 1 s on one shared H100.", "rev-vdW-DF2 relaxation of a slab in our DFT code, 5 runs (76 atoms): 73 to 120 s each on 16 vCPUs (AMD EPYC, Intel Xeon).", "rev-vdW-DF2 single point on a slab in our DFT code, with a search for lower electronic states, 3 runs (76 to 81 atoms): 23 to 401 s each on 16 vCPUs (AMD EPYC, Intel Xeon).", "a search for a fragment's poses with the learned potential PET-MAD (69 atoms): 579 s on 16 vCPUs (Intel Xeon).", "a search for a step's saddles with the learned potential PET-MAD, 2 runs (69 to 81 atoms): 583 to 1,098 s each on 16 vCPUs (Intel Xeon).", "a search for a fragment's poses among spectators with the learned potential PET-MAD (81 atoms): 776 s on 16 vCPUs (Intel Xeon).", "rev-vdW-DF2 search for a saddle and its ends in our DFT code, with the learned potential PET-MAD choosing the steps (81 atoms): 1,153 s on 16 vCPUs (AMD EPYC).", "r²SCAN+rVV10 single point on a slab in our DFT code, with a search for lower electronic states, 2 runs (76 to 81 atoms): 113 to 210 s each on 16 vCPUs (AMD EPYC, Intel Xeon).", "optB88-vdW single point on a slab in our DFT code, with a search for lower electronic states, 2 runs (76 to 81 atoms): 42 to 61 s each on 16 vCPUs (AMD EPYC, Intel Xeon).", "RPBE single point on a slab in our DFT code, with a search for lower electronic states, 2 runs (76 to 81 atoms): 30 to 51 s each on 16 vCPUs (AMD EPYC, Intel Xeon).", "rev-vdW-DF2 force constants of an adsorbate by finite differences in our DFT code (81 atoms): 196 s on 16 vCPUs (AMD EPYC)."]}